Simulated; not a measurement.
{"formula": "CsK2TiF6", "space_group": "P2_1/c", "property": "orbital make-up of the electronic states", "method": {"name": "r²SCAN+U (U = 1.4 eV on Ti), with Löwdin's projections of the states", "program": "our DFT code", "known_error": "In our tests on eleven compounds of Cr to Ni, VASP's U, which acts on other orbitals than our DFT code's, gave the d states 1 to 9 points more of the valence edge, in one made the lowest empty state another band's, and moved the d states' centre up by up to 0.4 eV and the anion's p down by up to 0.6 in the five where those were compared, while another choice of orbitals often changes a share by 10 to 60% of itself."}, "notes": ["Our DFT code projects the states on free atoms' orbitals, made orthogonal by Löwdin's method, and our own script averages over energy, so counts and shares are approximate.", "A shell's centre is the mean energy of the middle 80% of its filled states, over all its element's atoms, and its marks are the means around their 10% and 90% points. Its count includes its share of the bonds, so a formally empty shell has one too.", "What a shell has below the lowest energy that is counted, as in the 2s bands of N, O and F, is left out, so its count can be short.", "Energies are from the valence-band top, and states are counted down to −12 eV, or −17 for Cs 5p and K 3p. A shell may have gaps between its marks, so its centre is a mean and needn't be a level. Weight in a distant band can pull a mark far out, and the centre too.", "The U lowers the filled states of the shell that it acts on and raises the empty ones, so these figures depend on its size.", "The shares of the highest filled and the lowest empty state are means over any states that are degenerate with them. Those within 0.3 eV can differ, since a flatter band nearby can outweigh that state.", "The rest of the states lies in shells that aren't named, such as most elements' outer s, or in no orbital, as between the atoms. Most metals' empty p shells aren't projected on, so their neighbours' counts and shares take in part of that weight.", "The empty d shell of Cs isn't projected on, so the other atoms' shares take in part of that weight.", "These states are calculated without spin–orbit coupling, which would split Cs 5p.", "The remaining notes are on the crystal's structure and ground state.", "In our tests on five chlorides and bromides, the gap in r²SCAN with a U was up to 1.5 eV too narrow. We have tested no fluoride, whose gap may be several eV too narrow.", "r²SCAN+U can choose the wrong magnetic order, or give one to a crystal that really has none.", "A U can give moments to a compound with one d electron that really has none, as it does the metal SrVO₃, and VO₂, whose ions really pair."], "caution": "The crystal's structure or ground state is in some doubt; see the notes after the results.", "structure": {"cell": {"a": 6.233, "b": 6.789, "c": 10.773, "beta": 124.6}, "sites": [["Cs", "2a", 0, 0, 0], ["K", "4e", 0.218, 0.0284, 0.728], ["Ti", "2d", 0.5, 0, 0.5], ["F", "4e", 0.215, 0.1432, 0.4869], ["F", "4e", 0.2393, 0.7167, 0.8769], ["F", "4e", 0.4365, 0.1235, 0.3147]], "relaxed_in": "r²SCAN+U (U = 1.4 eV on Ti)", "starting_structure": "a calculated one from the Alexandria database"}, "values": {"filled_shells": {"Cs 5p": {"electrons_per_atom": 5.9, "centre_eV": -9.27, "lower_mark_eV": -9.4, "upper_mark_eV": -8.2}, "K 3p": {"electrons_per_atom": 6.0, "centre_eV": -14.09, "lower_mark_eV": -14.2, "upper_mark_eV": -14.0}, "Ti 3d": {"electrons_per_atom": 1.9, "centre_eV": -3.6, "lower_mark_eV": -6.5, "upper_mark_eV": 0.0}, "F 2p": {"electrons_per_atom": 5.7, "centre_eV": -5.49, "lower_mark_eV": -6.4, "upper_mark_eV": -4.7}}, "shares_within_0.3_eV_of_the_valence_band_top_percent": {"Ti 3d": 84, "F 2p": 14, "the rest": 2}, "shares_within_0.3_eV_of_the_conduction_band_bottom_percent": {"Ti 3d": 88, "F 2p": 9, "the rest": 3}, "shares_of_the_highest_filled_state_percent": {"Ti 3d": 83, "F 2p": 15, "the rest": 2}, "shares_of_the_lowest_empty_state_percent": {"Ti 3d": 80, "F 2p": 9, "the rest": 11}, "other_spins_edge_below_the_valence_band_top_eV": 4.52, "other_spins_edge_above_the_conduction_band_bottom_eV": 0.47, "top_and_bottom_have_opposite_spins": false}, "ground_state": {"method": "r²SCAN+U", "program": "our DFT code", "energy_above_hull_meV_per_atom": 47, "magnetic_order": "ferromagnetic", "kind_of_order_is_decided_in_this_method": false}, "notes_on_the_results": {"notes": ["The highest energy at which Cs 5p holds most of the states is −9.19 eV, and the next band begins 2.30 eV above that. The highest energy at which K 3p holds most of the states is −13.99 eV, and the next band begins 4.55 eV above that.", "The remaining notes are on the crystal's structure and ground state.", "The magnetic order is undecided, since the lowest states are too close to rank with confidence.", "The electrons with a U may settle in several states, and this is the lowest that a search found in this cell."]}, "run_times": {"this_property": ["Our DFT code, r²SCAN+U single point with density of states (20 atoms, 48 k-points, 504-point k-mesh for the density of states, spin-polarised): 3.9 min on 16 vCPUs (Intel Xeon)."]}}